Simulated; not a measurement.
{"formula": "Mg3AgIn", "space_group": "Pm-3m", "property": "orbital make-up of the electronic states", "method": {"name": "r²SCAN, with Löwdin's projections of the states", "program": "our DFT code", "known_error": "In our tests on 61 crystals, our DFT code and VASP agreed within 0.05 eV on a centre and 1 point on a share nine times in ten, but another choice of orbitals often changes a share by 10 to 60% of itself, and typically moves a centre by 0.1 eV, or by 0.3 for an early metal's d and 0.7 for a metal's p."}, "notes": ["Our DFT code projects the states on free atoms' orbitals, made orthogonal by Löwdin's method, and our own script averages over energy, so counts and shares are approximate.", "A shell's centre is the mean energy of the middle 80% of its filled states, over all its element's atoms, and its marks are the means around their 10% and 90% points. Its count includes its share of the bonds, so a formally empty shell has one too.", "Energies are from the Fermi level, and states are counted down to −12 eV, or −17 for In 5s and In 5p. A shell may have gaps between its marks, so its centre is a mean and needn't be a level. Weight in a distant band can pull a mark far out, and the centre too.", "Densities of states are of both spins, and are converged to about 5%, except beside narrow peaks and in dips. Those at the Fermi level are averaged over about 0.1 eV, so beside a steep edge they take in its tail.", "These states are calculated without spin–orbit coupling, which would split In 5p."], "caution": "Some of these results are doubtful; see the notes after them.", "values": {"filled_shells": {"Ag 4d": {"electrons_per_atom": 9.9, "centre_eV": -5.48, "lower_mark_eV": -5.8, "upper_mark_eV": -4.9}, "In 5s": {"electrons_per_atom": 1.7, "centre_eV": -5.79, "lower_mark_eV": -7.9, "upper_mark_eV": -1.9}, "In 5p": {"electrons_per_atom": 3.6, "centre_eV": -2.71, "lower_mark_eV": -5.5, "upper_mark_eV": -0.6}}, "states_at_the_fermi_level_per_eV_per_atom": 0.29, "mean_states_per_eV_per_atom_in_ranges_from_the_fermi_level": {"−1.5 to 0 eV": 0.33, "−0.3 to 0 eV": 0.3, "0 to 0.3 eV": 0.28, "0 to 1.5 eV": 0.35}, "shares_at_the_fermi_level_percent": {"In 5p": 32, "In 5s": 5, "Ag 4d": 2, "the rest": 61}, "states_at_the_fermi_level_per_eV_per_atom_of_its_element": {"Ag 4d": 0.031, "In 5s": 0.077, "In 5p": 0.46}}, "structure": {"cell": {"a": 6.812}, "sites": [["Mg", "1a", 0, 0, 0], ["Mg", "8g", 0.2697, 0.2697, 0.2697], ["Ag", "3c", 0, 0.5, 0.5], ["In", "3d", 0.5, 0, 0]], "relaxed_in": "r²SCAN", "starting_structure": "a calculated one from the Alexandria database"}, "ground_state": {"method": "r²SCAN", "program": "our DFT code", "energy_above_hull_meV_per_atom": 44, "magnetic_order": "none"}, "notes_on_the_results": {"notes": ["Within 1.5 eV of the Fermi level the density of states, per eV and atom and averaged over about 0.1 eV, is highest (0.49) at +1.35 eV. Within 1.5 eV of the Fermi level it is lowest (0.24) at +0.60 eV.", "The rest of the states lies in shells that aren't named, such as most elements' outer s, or in no orbital, as between the atoms. At the Fermi level it is so large that the named shells are a poor description. Most metals' empty p shells aren't projected on, so their neighbours' counts and shares take in part of that weight."]}, "run_times": {"this_property": ["Our DFT code, r²SCAN single point with density of states (15 atoms, 5×5×5 k-mesh, 10×10×10 k-mesh for the density of states): 12 s on 16 vCPUs (Intel Xeon)."]}}